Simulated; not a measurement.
{"formula": "LaNi2Al", "space_group": "R-3m", "property": "relaxed structure and formation energy", "method": {"name": "r²SCAN", "program": "dft", "known_error": "On alloys and other crystals with few anions or none in our tests, it missed measured formation enthalpies by 0.05 eV per atom and volumes by 1.5% on average. Its competing phases and elements may have used one too. Put on one zero, their energies agreed within 0.13 meV per atom in nine of ten, but about one magnetic run in fifty ended in another state."}, "notes": ["A learned potential took the relaxation's first steps, and DFT finished it. No distortion of lower symmetry was looked for, except any that an order of spins or orbitals brings, so the crystal may be unstable against one.", "The hull is built from a list of measured and predicted phases of these elements, in the same method. Most of those were relaxed by a learned potential and then loosely by DFT, which in a few left the potential's cell as it was.", "In our tests the cohesive energies of 22 transition metals missed by 0.4 eV per atom on average, and a compound carries its elements' errors in proportion.", "The states at the Fermi level are averaged over about 0.1 eV.", "The formation energy is relative to double hcp La, ferromagnetic fcc Ni and fcc Al."], "structure": {"cell": {"a": 4.188, "c": 14.568}, "sites": [["La", "3a", 0, 0, 0], ["Ni", "6c", 0, 0, 0.1948], ["Al", "3b", 0, 0, 0.5]], "relaxed_in": "r²SCAN", "before_relaxation": {"source": "a calculated one from the Alexandria database", "space_group": "R-3m", "cell": {"a": 4.209, "c": 14.556}, "sites": [["La", "3a", 0, 0, 0], ["Ni", "6c", 0, 0, 0.1969], ["Al", "3b", 0, 0, 0.5]]}}, "values": {"formation_energy_eV_per_atom": -0.5, "energy_above_hull_meV_per_atom": 0, "cohesive_energy_eV_per_atom": 4.71, "band_gap_eV": 0.0, "states_at_fermi_level_per_eV_per_atom": 0.65, "unenhanced_sommerfeld_coefficient_mJ_per_K2_per_mol_of_atoms": 1.54, "density_g_per_cm3": 6.38, "volume_Å3_per_atom": 18.44, "magnetic_order": "none", "dimensions_of_bonding": 3, "is_polar": false, "nearest_neighbours_Å": {"Ni–Al": 2.45, "La–Ni": 2.84}, "neighbours": {"La": "8 Ni (2 at 2.84 and 6 at 3.15 Å) and 6 Al at 3.43 Å", "Ni": "3 Al at 2.45 Å, 3 Ni at 2.55 Å and 4 La (1 at 2.84 and 3 at 3.15 Å)", "Al": "6 Ni at 2.45 Å and 6 La at 3.43 Å [icosahedron]"}, "lowest_mixture_of_other_formulas": [{"formula": "La3Ni4Al2", "space_group": "C2/m", "share_of_atoms": 0.643, "formation_energy_eV_per_atom": -0.452, "structure_is_by_analogy": true}, {"formula": "LaNi4Al", "space_group": "Cmmm", "share_of_atoms": 0.214, "formation_energy_eV_per_atom": -0.419, "structure_is_from": "the Materials Project"}, {"formula": "NiAl", "space_group": "Pm-3m", "share_of_atoms": 0.143, "formation_energy_eV_per_atom": -0.676, "structure_is_from": "the Materials Project"}], "energy_above_that_mixture_meV_per_atom": -23}, "notes_on_the_results": {"notes": ["Learned potentials relaxed some other structures of this formula and put them higher, and DFT didn't calculate them, so one may still be lower. The nearest is in space group Pmma, and is estimated to lie about 50 meV per atom higher.", "The relaxed crystal is itself among the listed phases, one from Alexandria.", "No lower state came from starting with parallel or opposed spins."]}, "run_times": {"relaxation_and_ground_state": ["The learned potential PET-OMat, first guess at the structure, which DFT may not use (4 atoms): 8 s on 4 vCPUs (Intel Xeon).", "r²SCAN single point, 9 runs: from 7 s (4 atoms, 784 k-points, light settings) to 14 s (8 atoms, 392 k-points, spin-polarised, light settings) on 4 vCPUs (AMD EPYC), summing to 98 s.", "r²SCAN single point, 2 runs (8 atoms, 392 k-points, spin-polarised, light settings): 10 to 13 s each on 16 vCPUs (AMD EPYC).", "r²SCAN relaxation (4 atoms, 675 k-points, 6 steps): 17 s on 4 vCPUs (AMD EPYC).", "r²SCAN relaxation (4 atoms, 3,125 k-points, 4 steps): 14 s on 16 vCPUs (AMD EPYC).", "r²SCAN single point with band energies (4 atoms, 675 k-points, bands at 317 k-points): 19 s on 4 vCPUs (AMD EPYC).", "Together these used 19 vCPU-minutes."]}}